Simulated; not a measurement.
{"formula": "SrP6N12H4", "space_group": "Fmm2", "property": "band gap", "method": {"name": "HSE06, without phonons or spin–orbit coupling, but for the values that name the coupling", "program": "dft"}, "notes": ["HSE06's band edges were sought on its k-mesh, at points where the ground state's bands lie at or near their edges, and where its own levels pointed to a narrower gap. So a place that symmetry doesn't fix is usually taken from those bands, and is only rough.", "Coordinates of k are in the reciprocal axes of the conventional cell."], "values": {"band_gap_eV": 6.02, "gap_type": "indirect", "valence_top_at": "near k = (1, 0, 0.13)", "conduction_bottom_at": "zone-boundary point k = (0, 1, 0)", "least_direct_gap_eV": 6.23, "least_direct_gap_at": "near k = (0, 0.67, 0)", "band_gap_with_spin_orbit_eV": 6.02}, "structure": {"cell": {"a": 8.703, "b": 22.943, "c": 4.944}, "sites": [["Sr", "4a", 0, 0, 0.0012], ["P", "8c", 0, 0.2144, 0.4414], ["P", "16e", 0.1633, 0.0978, 0.4899], ["N", "8c", 0, 0.0721, 0.5793], ["N", "8c", 0, 0.2284, 0.1224], ["N", "16e", 0.1481, 0.1714, 0.5166], ["N", "16e", 0.1993, 0.078, 0.1839], ["H", "16e", 0.2474, 0.1914, 0.0045]], "relaxed_in": "r²SCAN", "starting_structure": "a calculated one from the Open Quantum Materials Database"}, "ground_state": {"method": "r²SCAN", "program": "dft", "energy_above_hull_meV_per_atom": 0, "band_gap_eV": 5.1, "magnetic_order": "none"}, "notes_on_the_results": {"notes": ["Spin–orbit coupling doesn't change the gap in r²SCAN on this structure, and so is taken not to change HSE06's."], "on_the_method": {"known_error": "In our tests on 19 crystals other than halides to which it gave over 6 eV, HSE06 missed the measured gap, mostly an edge of absorption, by 0.65 eV on average, and was usually too narrow."}}, "run_times": {"this_property": ["HSE06 single point with band energies (23 atoms, 4×4×4 k-mesh, bands at 2 k-points): 30 s on 16 vCPUs (AMD EPYC).", "r²SCAN+SOC single point with band energies (23 atoms, 36 k-points, with a search for the band edges over many further k-points): 28 s on 16 vCPUs (AMD EPYC).", "Together these used 15 vCPU-minutes.", "Of these, the runs added for a study of the band edges with spin–orbit coupling (methods run: r²SCAN+SOC) used 7.5 vCPU-minutes.", "A calculation may also rest on runs that weren't added for it."]}}